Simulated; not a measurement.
{"formula": "VNiPt14", "space_group": "P4/mmm", "property": "relaxed structure and formation energy", "method": {"name": "r²SCAN", "program": "our DFT code", "known_error": "On magnetic metals in our tests, it missed measured formation enthalpies by 0.08 eV per atom and volumes by 2% on average. Its competing phases and elements may have used any of our builds. Put on one zero, their energies agreed within 0.13 meV per atom in nine of ten, but about one magnetic run in fifty ended in another state."}, "notes": ["A learned potential took the relaxation's first steps, and DFT finished it. No distortion of lower symmetry was looked for, except any that an order of spins or orbitals brings, so the crystal may be unstable against one.", "The values with spin–orbit coupling rest on a further run, with no atom moved and the spins started along c. All the others leave it out. In our tests on six compounds, our DFT code and VASP differed by 0.01 eV per atom on average in the coupling's effect on the formation energy.", "The hull is built from a list of measured and predicted phases of these elements, in the same method. Most of those were relaxed by a learned potential and then loosely by DFT, which in a few left the potential's cell as it was.", "In our tests the cohesive energies of 22 transition metals missed by 0.4 eV per atom on average, and a compound carries its elements' errors in proportion.", "The states at the Fermi level are averaged over about 0.1 eV.", "A label such as Pt1 counts that element's sites, in the structure's order.", "The formation energy is relative to bcc V, ferromagnetic fcc Ni and fcc Pt.", "Our list of phases has no other structure of this formula, so none was compared.", "r²SCAN can give a metal moments that are too large, or that the real one lacks, and can choose the wrong order."], "structure": {"cell": {"a": 5.509, "c": 7.85}, "sites": [["V", "1a", 0, 0, 0], ["Ni", "1c", 0.5, 0.5, 0], ["Pt", "1b", 0, 0, 0.5], ["Pt", "1d", 0.5, 0.5, 0.5], ["Pt", "2e", 0, 0.5, 0.5], ["Pt", "2f", 0, 0.5, 0], ["Pt", "8r", 0.2494, 0.2494, 0.2401]], "relaxed_in": "r²SCAN", "before_relaxation": {"source": "a calculated one from the Alexandria database", "space_group": "P4/mmm", "cell": {"a": 5.599, "c": 7.79}, "sites": [["V", "1a", 0, 0, 0], ["Ni", "1c", 0.5, 0.5, 0], ["Pt", "1b", 0, 0, 0.5], ["Pt", "1d", 0.5, 0.5, 0.5], ["Pt", "2e", 0, 0.5, 0.5], ["Pt", "2f", 0, 0.5, 0], ["Pt", "8r", 0.249, 0.249, 0.2399]]}}, "values": {"formation_energy_eV_per_atom": -0.173, "energy_above_hull_meV_per_atom": 19, "cohesive_energy_eV_per_atom": 5.73, "band_gap_eV": 0.0, "states_at_fermi_level_per_eV_per_atom": 1.23, "unenhanced_sommerfeld_coefficient_mJ_per_K2_per_mol_of_atoms": 2.89, "density_g_per_cm3": 19.8, "volume_Å3_per_atom": 14.89, "magnetic_order": "antiferromagnetic", "kind_of_order_is_decided_in_this_method": true, "net_moment_μB_per_formula_unit": 0.0, "formation_energy_with_spin_orbit_eV_per_atom": -0.162, "band_gap_with_spin_orbit_eV": 0.0, "states_at_fermi_level_with_spin_orbit_per_eV_per_atom": 1.19, "dimensions_of_bonding": 3, "is_polar": false, "nearest_neighbours_Å": {"Ni–Pt": 2.71, "Pt–Pt": 2.71, "V–Pt": 2.71}, "neighbours": {"V": "12 Pt (8 at 2.71 and 4 at 2.75 Å) [cuboctahedron]", "Ni": "12 Pt (8 at 2.71 and 4 at 2.75 Å) [cuboctahedron]", "Pt1, Pt2 and Pt3": "12 Pt at 2.75 to 2.82 Å [cuboctahedron]", "Pt4": "8 Pt at 2.71 Å, 2 V at 2.75 Å and 2 Ni at 2.75 Å [cuboctahedron]", "Pt5": "1 V at 2.71 Å, 10 Pt at 2.71 to 2.82 Å and 1 Ni at 2.71 Å [cuboctahedron]"}, "shortest_distances_of_other_pairs_Å": {"V–Ni": 3.9}, "lowest_mixture_of_other_formulas": [{"formula": "VPt8", "space_group": "I4/mmm", "share_of_atoms": 0.562, "formation_energy_eV_per_atom": -0.294, "structure_is_from": "the Materials Project"}, {"formula": "NiPt5", "space_group": "Cmmm", "share_of_atoms": 0.375, "formation_energy_eV_per_atom": -0.07, "structure_is_from": "Alexandria"}, {"formula": "Pt", "share_of_atoms": 0.062}], "energy_above_that_mixture_meV_per_atom": 19}, "run_times": {"relaxation_and_ground_state": ["The learned potential PET-OMat, first guess at the structure, which DFT may not use (16 atoms): 8 s on 4 vCPUs (AMD EPYC).", "Our DFT code, r²SCAN single point (16 atoms, 36 k-points, spin-polarised): 41 s on 4 vCPUs (AMD EPYC).", "Our DFT code, r²SCAN single point (32 atoms, 128 k-points, spin-polarised, light settings): 97 s on 16 vCPUs (AMD EPYC).", "Our DFT code, r²SCAN relaxation, 3 runs (spin-polarised, 4 steps): from 14 s (16 atoms, 150 k-points) to 80 s (32 atoms, 432 k-points) on 16 vCPUs (AMD EPYC), summing to 2.2 min.", "Our DFT code, r²SCAN single point, 5 runs (16 atoms, light settings): from 26 s (150 k-points) to 67 s (150 k-points, spin-polarised) on 4 vCPUs (Intel Xeon), summing to 4.6 min.", "Our DFT code, r²SCAN single point, 9 runs (spin-polarised): from 14 s (32 atoms, 100 k-points, light settings) to 2.8 min (32 atoms, 96 k-points, light settings) on 16 vCPUs, summing to 9.3 min.", "Our DFT code, r²SCAN single point with band energies (32 atoms, 432 k-points, bands at 69 k-points, spin-polarised): 72 s on 16 vCPUs (AMD EPYC).", "Our DFT code, r²SCAN single point with density of states (32 atoms, 36 k-points, 288-point k-mesh for the density of states, spin-polarised): 52 s on 16 vCPUs (Intel Xeon).", "Our DFT code, r²SCAN+SOC single point with density of states (32 atoms, 36 k-points, 288-point k-mesh for the density of states): 2.2 min on 16 vCPUs (AMD EPYC).", "Together these used 5.0 vCPU-hours."]}}